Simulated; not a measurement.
{"formula": "BaLaCuS3", "space_group": "Pnma", "property": "relaxed structure and formation energy", "method": {"name": "r²SCAN+rVV10", "program": "dft"}, "notes": ["A learned potential took the relaxation's first steps, and DFT finished it. No distortion of lower symmetry was looked for, except any that an order of spins or orbitals brings, so the crystal may be unstable against one.", "The hull is built from a list of measured and predicted phases of these elements, in the same method. Most of those were relaxed by a learned potential and then loosely by DFT, which in a few left the potential's cell as it was.", "In our tests the cohesive energies of 22 transition metals missed by 0.4 eV per atom on average, and a compound carries its elements' errors in proportion.", "A label such as S1 counts that element's sites, in the structure's order.", "A crystal with this formula and space group has been made, but this one began from another, predicted structure, and needn't have the same arrangement of atoms.", "The formation energy is relative to bcc Ba, double hcp La, fcc Cu and orthorhombic S₈.", "r²SCAN+rVV10 puts Cu's and Ag's filled d levels too high, so such a compound's gap is typically 0.6 to 1.1 eV too narrow, and can close."], "structure": {"cell": {"a": 10.907, "b": 4.132, "c": 13.128}, "sites": [["Ba", "4c", 0.2086, 0.25, 0.0073], ["La", "4c", 0.4887, 0.25, 0.7748], ["Cu", "4c", 0.2642, 0.25, 0.2836], ["S", "4c", 0.1051, 0.25, 0.4024], ["S", "4c", 0.2475, 0.25, 0.6867], ["S", "4c", 0.4487, 0.25, 0.3726]], "relaxed_in": "r²SCAN+rVV10", "before_relaxation": {"source": "a calculated one from the Open Quantum Materials Database", "space_group": "Pnma", "cell": {"a": 10.866, "b": 4.146, "c": 13.487}, "sites": [["Ba", "4c", 0.2205, 0.25, 0.005], ["La", "4c", 0.4844, 0.25, 0.7626], ["Cu", "4c", 0.2665, 0.25, 0.2799], ["S", "4c", 0.1006, 0.25, 0.3914], ["S", "4c", 0.2394, 0.25, 0.6822], ["S", "4c", 0.4467, 0.25, 0.3776]]}}, "values": {"formation_energy_eV_per_atom": -2.004, "energy_above_hull_meV_per_atom": 14, "cohesive_energy_eV_per_atom": 5.31, "band_gap_eV": 1.44, "gap_is_direct": true, "least_direct_gap_eV": 1.44, "density_g_per_cm3": 4.89, "volume_Å3_per_atom": 24.65, "magnetic_order": "none", "dimensions_of_bonding": 3, "is_polar": false, "nearest_neighbours_Å": {"Cu–S": 2.33, "La–S": 2.85, "Ba–S": 3.17}, "neighbours": {"Ba": "7 S at 3.17 to 3.24 Å", "La": "6 S (2 at 2.85, 2 at 2.87 and 2 at 2.91 Å) and 4 Cu (2 at 3.45 and 2 at 3.48 Å) [LaS₆ octahedron, angles 83 to 104°]", "Cu": "4 S (2 at 2.33 and 2 at 2.43 Å) and 4 La (2 at 3.45 and 2 at 3.48 Å) [CuS₄ tetrahedron, angles 108 to 116°]", "S1": "1 Cu at 2.33 Å, 2 La at 2.85 Å and 2 Ba at 3.21 Å", "S2": "2 Cu at 2.43 Å (116° apart), 2 La at 2.87 Å and 2 Ba at 3.17 Å", "S3": "1 Cu at 2.33 Å, 2 La at 2.91 Å and 3 Ba (2 at 3.22 and 1 at 3.24 Å)"}, "shortest_distances_of_other_pairs_Å": {"Ba–Cu": 3.6}, "lowest_mixture_of_other_formulas": [{"formula": "LaCuS2", "space_group": "Pnma", "share_of_atoms": 0.667, "formation_energy_eV_per_atom": -1.718, "structure_is_from": "our own calculations"}, {"formula": "BaS", "space_group": "Fm-3m", "share_of_atoms": 0.333, "formation_energy_eV_per_atom": -2.448, "structure_is_from": "the Materials Project"}], "energy_above_that_mixture_meV_per_atom": -43}, "notes_on_the_results": {"notes": ["Through its 7 S, Ba shares faces with 2 Ba, edges with 2 Ba, 4 La and 3 Cu, and corners with 6 La and 3 Cu. Through its 6 S, La shares edges with 4 Ba, 2 La and 4 Cu, and corners with 6 Ba and 2 La (La–S–La 146°). Through its 4 S, Cu shares edges with 3 Ba and 4 La, and corners with 3 Ba and 2 Cu (Cu–S–Cu 116°).", "The crystal lies 14 meV per atom above another structure of this formula, one from the Materials Project in space group Pnma too but with its atoms arranged differently. That structure has a formation energy of −2.018 eV per atom and 23.4 Å³ per atom, and is listed with 24 atoms in its primitive cell. On its own mesh of k-points, that structure's gap is 1.2 eV in r²SCAN+rVV10.", "No moments survive from a start with parallel spins.", "The band gap is direct, at Γ."], "on_the_method": {"known_error": "On compounds with a large volume per atom in our tests, it missed measured formation enthalpies by 0.06 eV per atom and volumes by 1.7% on average. Its competing phases and elements may have used any of our builds. Put on one zero, their energies agreed within 0.13 meV per atom in nine of ten, but about one magnetic run in fifty ended in another state."}}, "run_times": {"relaxation_and_ground_state": ["The learned potential PET-MAD, first guess at the structure, which DFT may not use (24 atoms): 17 s on 4 vCPUs (AMD EPYC).", "r²SCAN+rVV10 single point, 2 runs (24 atoms): 11 s (20 k-points, spin-polarised) and 11 s (72 k-points) on 16 vCPUs (AMD EPYC).", "r²SCAN+rVV10 relaxation (24 atoms, 20 k-points, 6 steps): 20 s on 16 vCPUs (AMD EPYC).", "r²SCAN+rVV10 single point with band energies (24 atoms, 20 k-points, bands at 42 k-points): 15 s on 16 vCPUs (AMD EPYC).", "r²SCAN+rVV10 single point with band energies (24 atoms, 20 k-points, bands at 4 k-points): 19 s on 4 vCPUs (AMD EPYC).", "Together these used 18 vCPU-minutes."]}}